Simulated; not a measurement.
{"material": "amorphous Ge₂₄Te₄₄Se₃₂", "nominal_atomic_percent": {"Ge": 24.0, "Se": 32.0, "Te": 44.0}, "how_its_cells_were_made": "A learned potential (a NEP) cooled 6 melts of about 100 atoms (starting temperature 1200 K) at 0.7 K/ps, under 0.3 GPa, and another, PET-MAD, annealed them. VASP, in r²SCAN+rVV10 without spin, then relaxed each glass's atoms and volume at 0 K. The melts were cooled under a load, which was chosen to bring six trial glasses near their measured densities. So fast a quench leaves more disorder than a real glass has, and the composition may really crystallise or unmix.", "cell": "Number 1 of 6. One cell's values scatter about the glass's.", "atoms_in_the_cell": {"Ge": 24, "Se": 32, "Te": 44}, "structure": {"method": "A learned potential's quench, last relaxed in r²SCAN+rVV10 by our DFT code.", "cubic_cell_side_angstrom": 14.827, "positions_angstrom": {"Ge": [[4.0, 9.86, 3.13], [7.94, 5.47, 11.61], [9.94, 12.28, 5.13], [12.33, 5.04, 3.1], [9.37, 2.88, 3.5], [7.77, 8.39, 8.95], [10.47, 12.94, 1.54], [7.28, 4.6, 0.87], [8.48, 13.1, 13.94], [2.59, 14.12, 6.91], [11.71, 4.65, 11.47], [2.18, 10.66, 6.14], [12.92, 1.33, 10.47], [5.38, 6.14, 7.32], [8.33, 14.19, 5.11], [0.49, 0.71, 4.44], [8.13, 0.97, 11.23], [10.49, 10.18, 12.87], [6.07, 3.88, 4.32], [4.03, 2.74, 6.97], [10.31, 14.43, 8.26], [6.75, 10.89, 5.86], [13.57, 14.26, 2.11], [0.6, 3.93, 12.0]], "Se": [[7.01, 6.82, 1.66], [8.47, 0.59, 13.67], [8.81, 10.23, 4.92], [11.44, 0.26, 1.34], [8.26, 4.52, 4.79], [5.12, 4.12, 8.59], [3.59, 0.88, 8.4], [12.06, 1.23, 8.24], [0.74, 2.63, 13.95], [5.37, 9.15, 4.95], [10.92, 12.37, 13.96], [5.62, 1.86, 5.43], [9.83, 14.06, 10.53], [0.29, 1.23, 2.13], [7.59, 6.99, 7.04], [2.76, 0.07, 4.68], [3.97, 7.77, 8.35], [8.16, 12.57, 1.45], [6.21, 13.08, 5.07], [5.49, 3.51, 2.04], [13.76, 5.61, 12.2], [11.09, 12.39, 7.23], [9.4, 3.55, 1.19], [4.67, 5.7, 5.04], [11.46, 11.68, 3.31], [2.33, 11.42, 3.84], [11.52, 2.38, 12.08], [8.17, 0.81, 3.22], [14.25, 8.11, 4.82], [8.58, 0.69, 7.06], [3.75, 12.05, 7.3], [12.5, 4.52, 0.77]], "Te": [[11.1, 4.93, 8.93], [8.56, 3.98, 9.58], [14.57, 10.28, 2.02], [3.81, 10.57, 11.54], [9.29, 8.0, 1.46], [13.72, 8.46, 9.81], [14.4, 12.45, 0.36], [6.83, 10.82, 8.47], [13.61, 13.62, 4.63], [3.24, 12.52, 0.46], [1.27, 14.57, 12.43], [0.25, 4.74, 0.66], [12.44, 8.65, 1.14], [2.17, 4.07, 5.66], [10.09, 5.99, 13.0], [14.83, 5.89, 3.49], [14.11, 6.04, 8.47], [14.68, 10.96, 11.78], [0.08, 13.87, 7.67], [2.13, 12.47, 10.59], [6.25, 7.38, 10.85], [10.37, 8.28, 9.55], [2.86, 7.59, 2.45], [12.53, 7.11, 6.41], [1.82, 8.29, 14.74], [10.71, 6.97, 3.78], [4.81, 14.78, 0.4], [5.22, 10.69, 0.99], [12.73, 8.85, 13.2], [14.75, 2.54, 6.2], [10.38, 10.91, 10.38], [6.51, 3.98, 13.24], [2.06, 8.07, 6.67], [8.25, 9.21, 13.66], [5.98, 14.0, 11.0], [14.82, 11.09, 7.49], [3.56, 6.17, 13.95], [13.41, 14.06, 12.0], [2.77, 5.32, 11.48], [1.36, 8.64, 11.35], [0.29, 2.58, 9.82], [6.8, 11.65, 12.53], [11.76, 2.87, 4.5], [4.37, 0.76, 12.66]]}}, "density": {"method": "The volume that VASP's r²SCAN+rVV10 gave after the learned potential's quench.", "known_error": "It was about 4% under the measured density in 32 chalcogenide glasses and films.", "g_per_cm3": 5.04}, "thermal_conductivity": {"method": "Calculated by the harmonic theory of Allen and Feldman, in r²SCAN+rVV10 without spin, by our plane-wave PAW DFT code. That relaxed the cell's atoms again at its volume, to 0.003 eV/Å, and found its force constants by perturbation theory, at 300 eV and Γ. They were interpolated to 4×4×4 wavevectors, with the long-ranged forces of the Born charges. A mode's diffusivity sums its couplings to the others by the heat flux, and we gave that sum's delta function a Gaussian's standard deviation of 0.32 meV, which is four spacings of the lower half of the modes. The modes have Bose–Einstein statistics, and the structure is frozen at every temperature. Anharmonicity, the long free paths of sound waves, any electrons' heat and a film's interfaces are left out.", "known_error": "It usually reads low, and it failed its check on changes. For about 35 chalcogenide glasses and films at room temperature, it gave a median of about 0.75 of the measured value, and 0.6 to 1.15 for eight in ten. Most bulk selenides read about 0.7, as did Ge₂Sb₂Te₅, the best-measured film, while one laboratory's films and two Te-rich glasses mostly read high. It followed the changes among bulk Ge–Ga–Se glasses, but among like tellurides it did worse than assuming none. Other temperatures are unchecked, and many such glasses soften or crystallise below 600 K.", "at_300_k_w_per_m_k": 0.146, "along_x_y_and_z_at_300_k_w_per_m_k": [0.149, 0.145, 0.145], "by_temperature_w_per_m_k": {"100 K": 0.135, "150 K": 0.142, "200 K": 0.144, "250 K": 0.145, "300 K": 0.146, "400 K": 0.147, "500 K": 0.147, "600 K": 0.147}}, "dielectric_response": {"method": "Perturbation theory in r²SCAN+rVV10 by our DFT code, on one shifted k-point, with the ions' part from the harmonic modes at Γ. One soft mode can dominate that part in a cell.", "known_error": "These weren't checked against measurements, and defect levels in a quenched cell's gap can inflate them. In 99 chalcogenide cells the electronic constant was a median 6% above that of a method in VASP, and the static one 9%. In this cell, the program warned that the k-points may be too few for this response.", "electronic_dielectric_constant": 11.8, "static_dielectric_constant": 23.1, "mean_born_charges_e": {"Ge": 2.41, "Se": -1.59, "Te": -0.16}}, "run_times": ["r²SCAN+rVV10 relaxation, perturbation theory with a field and Allen–Feldman sums in our DFT code (100 atoms): 3,252 s on 16 vCPUs (AMD EPYC)."]}